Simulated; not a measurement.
{"capacitor": "A film of polar (Pca2₁) HfO₂ (111), 6 cation planes thick, at the polar bulk's lattice, between N-ended MoN(0001) electrodes", "model": "It's a periodic stack at 0 K, which starts as one domain with abrupt, coherent interfaces, though the search may move their outermost anions. One slab of the electrode joins the film's top to the next image's bottom, which shorts the capacitor. The cell's area is 44.9 Å², each plane has 4 of the film's cations, and the electrodes are strained onto it. Unless a change is named, the film starts stoichiometric, with each face ending in a whole plane of O, one for each outermost cation. Its polar axis is at about 55° to its normal. Polarisation is counted from the cubic fluorite's, with every O kept between its two planes of cations.", "method": "Plane-wave PAW DFT in VASP 6.6.1 at 520 eV, with 4 irreducible k-points, Gaussian smearing of 0.15 eV and no spin. For each face the learned potential PET-MAD proposed structures, from a basin-hopping search of the registry and the outermost atoms' places, at one orientation of the electrode. Where it found several low ones, they were ranked by three DFT steps each, in a film of 4 cation planes whose middle was held as in the bulk. The whole stack's atoms and its third cell vector were then relaxed in r²SCAN+rVV10, with PET-MAD proposing the steps. Every other method is a single point on that structure. A barrier is the distance from the Fermi level to the film's band edge, extrapolated to its outermost cations along the straight line of the electrostatic potential at its middle's atoms, whose slope is the field. In a polar (001) fluorite that line is fitted with a tail from each face, which falls to 31% a plane, so its field is the one that the middle would have without the faces' distortions. r²SCAN+rVV10's edges are those of a crystal that repeats the film's middle, on a Γ-centred mesh and without spin–orbit coupling. Each other method's edges are those, moved by its difference from r²SCAN+rVV10 in the bulk. r²SCAN+rVV10, PBEsol, LDA and RPBE, whose gaps are too small, are each self-consistent in the whole stack, as is TASK, whose gap is wider. The values with HSE06's edges keep r²SCAN+rVV10's potential and Fermi level in the stack. The polarisation is the Berry phase of the crystal that repeats the middle, and the displacement field adds the electrons' response to the film's field, by PBEsol's optical permittivity. A layer's offset is null where it lacks a fifth or more of the bulk's anions. A contact is a pair within 1.2 times the sum of its covalent radii, and isn't a bond where anions lie between two metals.", "known_errors": "These ideal interfaces miss our marks against measured ones, which are rough, oxidised and full of defects. Our 52 barriers with HSE06's edges are a mean of 0.6 eV (28%) off, counting three that we couldn't calculate as wholly wrong, and their changes between electrodes 0.47 eV (94%), with 71% of signs right. In GaN the Fermi level always came out too near the valence band, by up to 1.2 eV. In our own tests, HSE06 in the whole stack differed from its edges alone by a mean of 0.15 eV, and by up to 0.7 (25%). An electrode twice as thick moved two stacks' barriers by up to 0.07 eV (3%), and Quantum ESPRESSO matched VASP's PBEsol barriers to a mean of 0.01 eV (under 1%). The barriers' changes on switching also miss our mark. Eight are a mean of 0.7 eV (130%) from measured ones, which is worse than guessing no change. SrRuO₃'s screening length on BaTiO₃ is 2.1 and 3.4 times two measured ones. An electrode twice as thick moved two stacks' changes by 0.05 eV (14 and 10%). Faces of nearly the same energy can have very different barriers, and the search can miss a lower one. Between HfO₂, Hf₀.₅Zr₀.₅O₂ and ZrO₂ on one electrode, beyond the usual shift between those films, 30% of the barriers differed by over 0.25 eV (14% of their mean), and the worst by 2.5 eV, which can reverse the change on switching. So such a difference may come from the face that was found, and not from the film or electrode.", "numerical_checks": "The relaxation took 7 DFT points, and left a largest force of 0.038 eV/Å. A single point with spin ended with no moment over 0.05 µB. A finer k-mesh moves PBEsol's barriers by up to 0.011 eV (0.2% of its gap), and the voltage across the film from -0.189 to -0.184 V (by 3%).", "doubts": ["The electrode is strained by up to 5.9%.", "Some of these results are doubtful; see the notes after them."], "the_film's_bulk": {"lattice": "stress-free", "atoms_in_its_cell": 12, "that_cell's_r²SCAN+rVV10_edges_A": [5.221, 5.012, 5.035], "angles_deg": [90.0, 90.0, 90.0], "gaps_eV": {"r²SCAN+rVV10": 4.95, "PBEsol": 4.36, "LDA": 4.28, "RPBE": 4.54, "TASK": 5.82, "HSE06": 6.12}, "the_polar_phase's_r²SCAN+rVV10_polarisation_across_the_film_uC_per_cm2": 32.0, "its_PBEsol_optical_permittivity": 5.09}, "the_electrodes": {"crystal": "NiAs-type MoN", "face": "N-ended MoN(0001)", "r²SCAN+rVV10_bulk_a_b_c_A": [2.852, 2.852, 5.681], "principal_strains_to_fit_the_film_percent": [-3.4, -5.9], "atomic_planes": 7, "atoms_in_its_first_plane": {"N": 7}}, "on_switching": {"about": "The downward state is the upward one inverted. Each polarity has its own lowest interfaces, so these include any change in their bonding or registry, which a real electrode may not follow. The effective screening length is ε₀ times the barrier's change over the displacement field's, and is negative where that bonding outweighs the imperfect screening.", "either_electrode": {"electron_barrier_with_the_polarisation_pointing_away_less_towards_it_eV": {"r²SCAN+rVV10": 0.25, "PBEsol": 0.19, "LDA": 0.18, "RPBE": 0.2, "TASK": 0.28, "the_methods_agree_in_sign": "yes", "PBEsol_on_a_finer_k-mesh": 0.18}, "r²SCAN+rVV10_effective_screening_length_A": 0.04}}, "polarised_upwards": {"outcome": "It stays polar, with 87% of the bulk's polarisation across its middle.", "between_the_outermost_cation_planes_A": 14.69, "barriers_at_the_bottom_and_top_eV": {"HSE06's edges on r²SCAN+rVV10's line-up": {"for_electrons": [3.85, 3.6], "for_holes": [2.24, 2.48]}, "r²SCAN+rVV10": {"for_electrons": [3.43, 3.18], "for_holes": [1.49, 1.74]}, "PBEsol": {"for_electrons": [2.95, 2.76], "for_holes": [1.38, 1.57]}, "LDA": {"for_electrons": [2.88, 2.7], "for_holes": [1.37, 1.55]}, "RPBE": {"for_electrons": [3.11, 2.92], "for_holes": [1.4, 1.6]}, "TASK": {"for_electrons": [4.11, 3.83], "for_holes": [1.68, 1.96]}, "PBEsol_on_a_finer_k-mesh": {"for_electrons": [2.96, 2.77], "for_holes": [1.38, 1.56]}}, "upward_field_in_the_film_MV_per_cm": {"r²SCAN+rVV10": -1.7, "PBEsol": -1.3, "LDA": -1.2, "RPBE": -1.3, "TASK": -1.9}, "r²SCAN+rVV10_in_the_middle": {"upward_polarisation_of_its_structure_at_no_field_uC_per_cm2": 27.9, "upward_displacement_field_uC_per_cm2": 27.1, "strain_across_the_film_percent": 0.1}, "r²SCAN+rVV10_cation_planes_from_the_bottom": {"height_A": [0.0, 2.93, 5.87, 8.82, 11.76, 14.69], "cations'_offset_above_their_layer's_anions_A": [0.07, 0.14, 0.15, 0.15, 0.15, 0.24], "that_offset_in_the_bulk_A": [0.17, 0.17, 0.17, 0.17, 0.17, 0.17], "states_at_the_Fermi_level_per_eV_and_cation": [0.026, 0.0019, 0.00012, 1.8e-05, 0.00019, 0.0042], "cations'_mean_Bader_charge_e": [2.65, 2.66, 2.66, 2.66, 2.66, 2.63]}, "r²SCAN+rVV10_interfaces": {"bottom": {"outermost_cations_to_the_electrode's_first_plane_A": 2.48, "that_plane's_buckling_A": 0.18, "outermost_non-metals'_heights_beyond_those_cations_A": {"O": [0.24, 0.42, 1.1, 1.18]}, "contacts_from_the_film_to_the_electrode": [{"pair": "O–N", "per_nm2": 4.5, "shortest_and_mean_A": [1.33, 1.34]}, {"pair": "Hf–N", "per_nm2": 6.7, "shortest_and_mean_A": [2.42, 2.48]}, {"pair": "Hf–Mo", "per_nm2": 6.7, "shortest_and_mean_A": [3.62, 3.79]}], "Bader_charge_of_the_electrode's_nearer_half_e_per_nm2": -1.8, "outermost_non-metals'_mean_Bader_charges_e": {"O": -1.04}, "search": "PET-MAD relaxed 192 structures, and DFT tried 4. In J/m² over the chosen one they had 0.00, 0.00, 0.05, 0.04 in r²SCAN+rVV10, roughly, and -0.00, 0.00, 0.18, 0.18 on PET-MAD."}, "top": {"outermost_cations_to_the_electrode's_first_plane_A": 2.16, "that_plane's_buckling_A": 0.18, "outermost_non-metals'_heights_beyond_those_cations_A": {"O": [-0.27, 0.12, 0.88, 0.91]}, "contacts_from_the_film_to_the_electrode": [{"pair": "O–N", "per_nm2": 4.5, "shortest_and_mean_A": [1.35, 1.36]}, {"pair": "Hf–N", "per_nm2": 15.6, "shortest_and_mean_A": [2.26, 2.52]}, {"pair": "Hf–Mo", "per_nm2": 15.6, "shortest_and_mean_A": [3.39, 3.71]}], "Bader_charge_of_the_electrode's_nearer_half_e_per_nm2": -3.43, "outermost_non-metals'_mean_Bader_charges_e": {"O": -1.06}, "search": "PET-MAD relaxed 192 structures, and DFT tried 4. In J/m² over the chosen one they had 0.00, 1.40, 0.46, 0.51 in r²SCAN+rVV10, roughly, and 0.00, 0.27, 0.28, 0.28 on PET-MAD."}}, "r²SCAN+rVV10_structure": {"formula": "O48Hf24N28Mo21", "cell_A": [[-3.471, 6.199, 0.0], [-7.237, 0.0, 0.0], [0.651, -3.188, 27.768]], "only_these_atoms_are_printed": "those from 0.7 Å inside the outermost cations' planes to 3.7 Å outside", "atoms_x_y_z_A": "Mo -5.20 1.07 -3.69; N -3.05 3.42 -2.58; N -5.08 5.20 -2.54; N -7.71 4.33 -2.50; N -1.05 1.66 -2.45; N -9.76 6.06 -2.45; N -5.67 2.60 -2.44; N -3.64 0.73 -2.40; O -7.77 4.41 -1.18; O -1.08 1.63 -1.10; O -3.39 4.21 -0.42; O -5.59 1.23 -0.24; Hf -3.45 6.17 -0.20; Hf -3.81 0.10 -0.06; O -5.54 5.32 -0.01; Hf -5.18 3.22 0.02; Hf -8.95 3.26 0.25; O -3.31 1.97 0.54; O -5.01 5.42 14.07; O -8.57 3.52 14.41; Hf -6.73 4.35 14.61; Hf -3.13 4.34 14.62; Hf -4.92 1.33 14.71; Hf -0.92 1.31 14.80; O -6.53 0.13 14.80; O -2.92 1.63 15.56; O -4.91 3.42 15.59; N -6.93 5.22 16.76; N -7.51 2.54 16.78; N -9.63 4.34 16.81; N -4.37 6.16 16.83; N -5.43 0.87 16.86; N -2.90 1.68 16.92; N -4.92 3.47 16.95; Mo -8.02 4.06 18.07; Mo -10.04 5.85 18.11; Mo -5.41 4.97 18.16; Mo -1.33 1.41 18.16; Mo -3.96 0.50 18.17; Mo -6.00 2.29 18.18; Mo -3.37 3.19 18.20"}}, "notes_on_the_results": {"doubts": ["In this stack, the bottom electrode's plane 1, counted from the film, slid over the next by 1.5 Å, out of its crystal's stacking.", "In this stack, the top electrode's plane 1, counted from the film, slid over the next by 1.5 Å, out of its crystal's stacking."]}, "run_times": ["r²SCAN+rVV10 relaxation of the film's bulk crystal in VASP (12 atoms): 676 s on 32 vCPUs (AMD EPYC).", "r²SCAN+rVV10, PBEsol, LDA, RPBE, TASK band edges of the film's bulk crystal in VASP (12 atoms): 71 s on 32 vCPUs (AMD EPYC).", "HSE06 band edges of the film's bulk crystal in VASP (12 atoms): 1,942 s on 32 vCPUs (AMD EPYC).", "r²SCAN+rVV10 Berry phases and PBEsol optical permittivity of the film's bulk crystal in VASP (12 atoms): 841 s on 32 vCPUs (AMD EPYC).", "r²SCAN+rVV10 relaxation of an electrode's bulk crystal in VASP (4 atoms): 337 s on 16 vCPUs (Intel Xeon).", "search for an interface's structure with the learned potential PET-MAD, 2 runs (85 atoms): 369 to 387 s each on 32 vCPUs (AMD EPYC, Intel Xeon).", "first relaxation of a capacitor with the learned potential PET-MAD, 8 runs (97 to 121 atoms): 12 to 45 s each on 8 vCPUs (AMD EPYC, Intel Xeon).", "r²SCAN+rVV10 relaxation of a capacitor in VASP, with steps from PET-MAD, 8 runs (97 to 121 atoms): 994 to 4,254 s each on 32 vCPUs (AMD EPYC, Intel Xeon).", "r²SCAN+rVV10 single point of a capacitor in VASP, with Bader charges by critic2 (121 atoms): 1,284 s on 32 vCPUs (AMD EPYC).", "PBEsol, LDA, RPBE single points of a capacitor in VASP (121 atoms): 908 s on 32 vCPUs (AMD EPYC).", "PBEsol single point of a capacitor in VASP (121 atoms): 1,048 s on 32 vCPUs (Intel Xeon).", "r²SCAN+rVV10 single point of a capacitor with spin in VASP (121 atoms): 2,462 s on 32 vCPUs (AMD EPYC).", "TASK single point of a capacitor in VASP (121 atoms): 1,349 s on 32 vCPUs (AMD EPYC).", "r²SCAN+rVV10 band edges and Berry phase of a crystal that repeats the film's middle in VASP (12 atoms): 121 s on 32 vCPUs (AMD EPYC)."]}